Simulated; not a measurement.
{"formula": "Fe3N2", "space_group": "Pbcm", "property": "surface energy and work function", "of": {"face": "(0 1 2)", "terminations": ["N (out of Fe2N2), with N (out of FeN) at 0.65 Å, Fe at 0.79 Å, Fe at 1.28 Å, Fe (out of FeN) at 1.36 Å and Fe2N2 at 2.07 Å beneath it as cut", "N (out of FeN), with Fe (out of FeN) at 0.71 Å, Fe2N (out of Fe2N2) at 1.42 Å and FeN at 2.10 Å beneath it as cut"]}, "method": {"name": "r²SCAN on a slab", "program": "dft", "known_error": "In our r²SCAN tests on four faces of Fe and Ni, work functions were 0.25 to 1.0 eV too low, and Fe's mean surface energy matched measurement; other magnets' are untested."}, "notes": ["The slab was started in the crystal's magnetic order, and no other was tried at the face.", "The surface stress is rough: in our test on one face of a metal, it went from 0.8 to 1.9 N/m with the mesh and the thickness.", "The moments are sizes, for each element's outermost atoms, however deep those lie. Each is within a sphere whose radius is about 0.4 of its atom's shortest bond, so a change in that bond at the face changes the value by that alone.", "The cut isn't flat, but goes round some atoms.", "The cut breaks 23.4 Fe–Fe (2.57 to 2.86 Å) and 19.5 Fe–N (1.87 to 2.24 Å) bonds per nm², for the two new faces together.", "The slab's two sides differ, so its energy and stress are their means, and any pair of numbers is in the order of the terminations.", "The slab is bare and stoichiometric. A learned potential (PET-OMat) chose its cut and starting positions, from which r²SCAN relaxed it, with its middle held. A reconstruction may have been missed, and no other thickness was tried.", "The remaining notes are on the crystal's structure and ground state.", "r²SCAN can give a metal moments that are too large, or that the real one lacks, and can choose the wrong order."], "caution": "Some of these results are doubtful; see the notes after them.", "structure": {"cell": {"a": 3.086, "b": 5.709, "c": 12.033}, "sites": [["Fe", "4d", 0.2466, 0.0789, 0.25], ["Fe", "8e", 0.2198, 0.1035, 0.5809], ["N", "4c", 0.745, 0.25, 0], ["N", "4d", 0.2666, 0.4069, 0.25]], "relaxed_in": "r²SCAN", "starting_structure": "a calculated one from the Open Quantum Materials Database", "slab": {"atoms": 120, "thickness_A": 12.4, "surface_cell": {"a": 6.17, "b": 16.59, "gamma": 90.0}}}, "values": {"mean_surface_energy_J_per_m2": null, "work_function_eV": [4.38, 4.72], "mean_tensile_surface_stress_averaged_over_directions_N_per_m": 1.9, "outer_atoms_move_out_from_slab_middle_A": [{"N": -1.58}, {"N": -0.15}], "moment_within_spheres_of_topmost_atoms_μB": [{"Fe": 2.86}, {"Fe": {"least": 2.33, "greatest": 2.7}}], "their_moment_within_spheres_in_the_crystal_μB": [{"Fe": 2.94}, {"Fe": 2.61}]}, "ground_state": {"method": "r²SCAN", "program": "dft", "energy_above_hull_meV_per_atom": 155, "magnetic_order": "antiferromagnetic"}, "notes_on_the_results": {"notes": ["Relaxed in a learned potential, the crystal would itself distort in this face's cell. That may have lowered the surface energy by up to 0.18 J/m², so it isn't given as a value. The slab's free planes may have distorted too, so its other values are less sure.", "Relaxing forms new Fe–N bonds of 1.97 Å in place of severed ones.", "It moves N atoms by up to 3.3 Å, so the values are of a face that has rearranged, and may no longer end as it was cut.", "The remaining notes are on the crystal's structure and ground state.", "The crystal's relaxation began in space group Pnma with 20 atoms in the primitive cell, and didn't keep that symmetry."]}, "run_times": {"this_property": ["The learned potential PET-OMat, first guess at the structure, which DFT may not use (40 atoms): 13 s on 4 vCPUs (AMD EPYC).", "The learned potential PET-OMat, screening and relaxations of candidate slabs, 4 runs: from 5.8 min (at most 96 atoms, 1 face) to 12 min (at most 120 atoms, 2 faces) on 16 vCPUs (AMD EPYC), summing to 34 min.", "r²SCAN relaxation in a fixed cell (120 atoms, 18 k-points, spin-polarised, cell with vacuum, 18 steps): 21 min on 32 vCPUs (AMD EPYC).", "r²SCAN relaxation in a fixed cell, 3 runs (spin-polarised, cell with vacuum): from 12 min (40 atoms, 42 k-points, 11 steps) to 33 min (80 atoms, 18 k-points, 23 steps) on 16 vCPUs, summing to 59 min.", "r²SCAN single point (120 atoms, 36 k-points, spin-polarised, cell with vacuum): 13 min on 32 vCPUs (Intel Xeon).", "r²SCAN single point, 6 runs (spin-polarised): from 1.7 min (40 atoms, 540 k-points) to 6.8 min (80 atoms, 45 k-points, cell with vacuum) on 16 vCPUs (AMD EPYC), summing to 21 min.", "Together these used 48 vCPU-hours.", "These runs were for 4 cuts of its faces together."]}}